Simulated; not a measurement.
{"subject": "A step of wet etching: the Si–Si bond of SiH₂(SiH₃)–SiH₃, attacked in water by H₂O₂ with H₃O⁺, as an oxidant, with 3 further water molecules", "context": "The cluster is a free molecule that stands for one site of silicon, with no lattice to hold it. The etchant is met in acid peroxide baths. Clusters and etchants are crossed systematically, so this needn't be a workable etch, and one step's rate isn't a film's etch rate.", "cluster_smiles": "[SiH3][SiH2:1][SiH3:2]", "etchant_smiles": "[OH:3][OH:4].[OH3+]", "numbered_atoms": "1 is the centre, 2 leaves it, and 3 or an atom like it attacks, and parts from 4. Protons on N, O, S and halogens are free to move, so the names are of the starting forms.", "total_charge": 1, "method": {"search": "A learned potential (OrbMol-v2), with a correction for the solvent that we fitted to DFT, searched at random for the complexes, intermediates and saddles, with protons passing directly or by way of the other molecules. It kept only paths on which the named etchant breaks the named bond, though a water may bind the centre too, and which leave the cluster's other bonds whole. So an attack by another of the molecules, on another bond or on a capping group may be faster. Most of that search ran on a quicker network that we taught to copy the potential, which then refined the lowest. A further search sought only a 1,2-shift, in which the oxidant's O binds one end of the bond, and the other end moves on to it as the oxidant splits. All structures are closed shells, so no path by way of radicals, or of the solid's own electrons and holes, was searched.", "structures_and_vibrations": "B3LYP-D4 in PySCF, in a C-PCM continuum of water with SMD's radii (but at least 2 Å for metals), then converged the lowest candidates, followed each saddle downhill to both its ends by relaxations in short steps, and gave the vibrations, by differences of its forces. Its basis is def2-SVP on H to F, and def2-TZVP on heavier atoms without the main groups' f functions, with diffuse functions on N, chalcogens and halogens. Every structure, vibration and energy here is from DFT or beyond. ", "energies": "Final energies are single points by PySCF, in the def2-TZVPD basis with density fitting, in SMD's continuum of water at 25 °C, with SMD18's radii for Br and I and at least 2 Å for each metal. Elements past Kr have def2's scalar-relativistic core potentials, and there is no other relativity, no spin–orbit coupling and no counterpoise correction. The second continuum is C-PCM, with 1.2 times the van der Waals radii (1.32 Å for H, and at least 2.4 Å for metals) and no surface tensions. The values in a vacuum are on the same structures. There most ions with two or more negative charges don't bind their last electrons, which only the basis holds in. CCSD(T) is a composite estimate of its basis limit in a vacuum, with ωB97M-V's solvation energy added: Hartree–Fock in quadruple zeta, MP2's correlation extrapolated from triple and quadruple zeta (both by PySCF), and Psi4's DLPNO-CCSD(T) less its local MP2 in triple zeta, with its normal cut-offs, but for a tight one on pairs and looser ones on triples. The bases are jun-cc-pV(n+d)Z for H, B to F and Al to Cl, cc-pwCVnZ for the d block, and aug-cc-pwCVnZ less its highest diffuse shell for the heavier p block, with core potentials from Cu on. The d block's outer cores and the heavier p block's d shells are correlated, and other cores are frozen. On 14 small reactions of ours, the local approximation was 0.014 eV (0.6% of their mean size) from canonical CCSD(T) on average, and at most 0.04 eV (3%), and bound every complex a little too weakly.", "charges_and_bond_orders": "Charges, Wiberg's bond orders (both in intrinsic atomic orbitals) and frontier levels are ωB97M-V's in SMD. Atoms are numbered by their lines in that point's own structure, and angles are in degrees.", "free_energies": "A free energy adds to each method's energy the zero-point and thermal terms of a rigid rotor and harmonic oscillator, with Grimme's free-rotor entropy for soft modes, at 1 mol/L. Each state is the lowest arrangement that was found for it, with no symmetry number or entropy of conformers, so values are for one bond. Changes of conformer and of hydrogen bonds, the moves of protons away from an intermediate's centre or within the reactants' and products' complexes, and a metal's uptake of water are all taken to be fast.", "barriers_and_rates": "The barrier is the largest rise in free energy along the path, from the separate reactants, their complex, or any intermediate that is reached before that rise's top. B3LYP-D4, with estimated thermal terms, judges which minima off the path are so reached. But where such a minimum seemed deep enough to raise the barrier, and its way in lay within about 30 kJ/mol of that top, ωB97M-V at 25 °C settles it for all methods. Every method's barrier is along the path that is lowest by ωB97M-V, which needn't be its own lowest. Rates are Eyring's, with no tunnelling or recrossing. The continuum is that of pure water at 25 °C at every temperature, which is a rough stand-in for a hot or concentrated bath, and its own entropy is counted in the energy. Bringing molecules together costs a gas's entropy here, so a barrier from the separate reactants probably grows too fast with temperature, by roughly 15 kJ/mol in 100 K, and these rates give no reliable activation energy."}, "known_errors": "These calculations missed their check against measurements, in every method. On 31 measured rates of molecules in water, ωB97M-V's barriers are 13 kJ/mol (17%) off on average, which is over a hundredfold in rate. It orders 49 of 53 clearly different pairs of molecules' rates rightly, but its differences are about as far off as the measured ones are large. Against 19 etch rates of Si, Ge and their compounds, each taken as one site's barrier, it's 27 kJ/mol (30%) off, and orders only 16 of 21 clear pairs rightly, so it doesn't predict selectivities. Its 22 activation energies are 30 kJ/mol (51%) too low on average. No molecule tested an oxidation, fluoride's attack on Si, or any bond of Si or Ge but Si–O, and nothing tested HfO₂, ZrO₂, a low-k film or any III–V compound but AlN. For Si–Si and Si–H bonds, ωB97M-V's barriers are 4 kJ/mol (5%) off on average against five etch rates of silicon, in baths with no oxidant. In our oxidations by peroxides, ωB97M-V is on average 14 kJ/mol (about 12% of the barrier) above CCSD(T) at 100 highest saddles whose O–O is over 1.7 Å, by up to 49, but on average level with it at 292 shorter ones. So a barrier with a long O–O is probably too high, and its choice between two mechanisms with unlike O–O lengths is unreliable. The products' complex is the lowest oxidised form that was found, which may lie further steps beyond the last saddle. In our own tests, three new searches in place of the one, with an earlier and less thorough way of following them up, moved 102 barriers by 4 kJ/mol (6%) on average, 13 of them by over 10, and by at most 26. Converging and vibrating the structures again in a triple-zeta basis on every atom moved 21 smaller cases' barriers by 1.2 kJ/mol (1.4%) on average, and by at most 4. The forces leave out the grid's response. Adding it, on a finer grid, moved 34 structures' free energies by 0.3 kJ/mol on average (0.4% of a typical barrier), and by at most 3.", "separate_reactants": {"about": "The zero of every level is the cluster alone at 1 mol/L, and the etchant together with its waters at 1 mol/L, each in the continuum. That leaves out the coming together of H₂O₂ and H₃O⁺ from a dilute bath, whose free energy is +17 kJ/mol by ωB97M-V at 1 mol/L, from three waters round each. The etchant's waters are arranged as in a further search, for forms with fewer hydrogen bonds, whose softer vibrations lower the free energy. ", "cluster": {"centre": "Si2", "centre's_charge": 0.2, "centre's_neighbours": [{"atoms": "Si2–Si3", "group": "SiH₃, which leaves", "length_ang": 2.348, "bond_order": 1.01, "charge": 0.4}, {"atoms": "Si2–Si1", "group": "SiH₃", "length_ang": 2.347, "bond_order": 1.01, "charge": 0.4, "angle_from_the_leaving_atom": 111}, {"atoms": "Si2–H7", "group": "H", "length_ang": 1.489, "bond_order": 0.96, "charge": -0.11, "angle_from_the_leaving_atom": 110}, {"atoms": "Si2–H8", "group": "H", "length_ang": 1.489, "bond_order": 0.96, "charge": -0.11, "angle_from_the_leaving_atom": 110}], "highest_filled_eV": -9.796, "lowest_empty_eV": 1.121}, "etchant_with_its_waters": {"molecules": "H₂O₂ + H₃O⁺ + 3 H₂O", "highest_filled_eV": -10.837, "imaginary_modes_counted_as_real_per_cm": ["13i"]}}, "mechanism": "oxidation in one step", "lowest_path_found": [{"point": "the reactants' complex", "molecules": "Si₃H₈ + H₂O₂ + H₃O⁺ + 3 H₂O", "free_energy_at_25_C_kJ_per_mol": {"ωB97M-V": 29.8, "PBE0-D3(BJ)": 27.7, "r²SCAN-D4": 30.5, "LC-ωPBE-D3(BJ)": 29.0, "CCSD(T)": 32.3, "ωB97M-V in C-PCM": 38.2}, "energy_without_thermal_terms_by_ωB97M-V_kJ_per_mol": -21.1, "centre": "Si2", "centre's_charge": 0.2, "centre's_neighbours": [{"atoms": "Si2–Si3", "group": "SiH₃, which leaves", "length_ang": 2.347, "bond_order": 1.01, "charge": 0.4}, {"atoms": "Si2–Si1", "group": "SiH₃", "length_ang": 2.347, "bond_order": 1.01, "charge": 0.4, "angle_from_the_leaving_atom": 110}, {"atoms": "Si2–H13", "group": "H", "length_ang": 1.489, "bond_order": 0.96, "charge": -0.11, "angle_from_the_leaving_atom": 109}, {"atoms": "Si2–H14", "group": "H", "length_ang": 1.485, "bond_order": 0.96, "charge": -0.12, "angle_from_the_leaving_atom": 110}], "imaginary_modes_counted_as_real_per_cm": ["40i"]}, {"point": "saddle 1", "what": "Between the two ends of its descents, Si2–O5 forms, Si3–O5 forms, Si2–Si3 breaks, O4–O5 breaks, H18 moves from O8 to O4 and H24 moves from O5 to O7.", "unstable_mode_per_cm": "451i", "that_mode_mostly_changes": ["O4–O5", "Si2–O5", "Si3–O5"], "free_energy_at_25_C_kJ_per_mol": {"ωB97M-V": 135.9, "PBE0-D3(BJ)": 126.1, "r²SCAN-D4": 100.4, "LC-ωPBE-D3(BJ)": 153.7, "CCSD(T)": 140.8, "ωB97M-V in C-PCM": 144.4}, "energy_without_thermal_terms_by_ωB97M-V_kJ_per_mol": 77.9, "centre": "Si2", "centre's_charge": 0.17, "centre's_neighbours": [{"atoms": "Si2–Si3", "group": "SiH₃(O), which leaves", "length_ang": 2.414, "bond_order": 0.82, "charge": 0.57}, {"atoms": "Si2–Si1", "group": "SiH₃", "length_ang": 2.348, "bond_order": 1.0, "charge": 0.4, "angle_from_the_leaving_atom": 104}, {"atoms": "Si2–O5", "group": "O(O)(Si)", "length_ang": 2.667, "bond_order": 0.12, "charge": -0.51, "hydrogen_bonds_accepted": 1, "angle_from_the_leaving_atom": 44}, {"atoms": "Si2–H13", "group": "H", "length_ang": 1.489, "bond_order": 0.94, "charge": -0.13, "angle_from_the_leaving_atom": 123}, {"atoms": "Si2–H14", "group": "H", "length_ang": 1.492, "bond_order": 0.95, "charge": -0.13, "angle_from_the_leaving_atom": 106}], "other_changing_bonds": [{"atoms": "Si3–O5", "length_ang": 1.927, "bond_order": 0.35}, {"atoms": "O4–O5", "length_ang": 1.582, "bond_order": 0.83}, {"atoms": "O4–H18", "length_ang": 1.068, "bond_order": 0.57}, {"atoms": "O5–H24", "length_ang": 1.531, "bond_order": 0.19}, {"atoms": "O7–H24", "length_ang": 1.038, "bond_order": 0.64}, {"atoms": "O8–H18", "length_ang": 1.422, "bond_order": 0.25}], "other_imaginary_modes_counted_as_real_per_cm": ["14i"]}, {"point": "the products' complex", "molecules": "Si₃H₈O + H₃O⁺ + 4 H₂O", "free_energy_at_25_C_kJ_per_mol": {"ωB97M-V": -465.8, "PBE0-D3(BJ)": -444.0, "r²SCAN-D4": -455.6, "LC-ωPBE-D3(BJ)": -456.0, "CCSD(T)": -470.1, "ωB97M-V in C-PCM": -471.5}, "energy_without_thermal_terms_by_ωB97M-V_kJ_per_mol": -528.4, "centre": "Si2", "centre's_charge": 0.83, "centre's_neighbours": [{"atoms": "Si2–Si3", "group": "SiH₃(O), which leaves", "length_ang": 3.098, "bond_order": 0, "charge": 1.02}, {"atoms": "Si2–Si1", "group": "SiH₃", "length_ang": 2.349, "bond_order": 0.98, "charge": 0.38}, {"atoms": "Si2–O5", "group": "O(Si)", "length_ang": 1.672, "bond_order": 0.7, "charge": -1.0, "hydrogen_bonds_accepted": 1}, {"atoms": "Si2–H13", "group": "H", "length_ang": 1.485, "bond_order": 0.92, "charge": -0.16}, {"atoms": "Si2–H14", "group": "H", "length_ang": 1.487, "bond_order": 0.91, "charge": -0.16}]}], "barrier": {"at_25_C_kJ_per_mol": {"ωB97M-V": 135.9, "PBE0-D3(BJ)": 126.1, "r²SCAN-D4": 100.4, "LC-ωPBE-D3(BJ)": 153.7, "CCSD(T)": 140.8, "ωB97M-V in C-PCM": 144.4}, "range_over_the_methods_kJ_per_mol": 53.3, "that_range_as_percent_of_ωB97M-V's_barrier": 39, "by_ωB97M-V_it_runs": "from the separate reactants to saddle 1", "its_parts_by_ωB97M-V_kJ_per_mol": {"energy_in_a_vacuum": 94.9, "the_continuum": -17.0, "zero_point_energy": 3.7, "thermal_enthalpy": -2.7, "minus_T_times_entropy": 57.0}, "the_same_rise_by_the_structures'_B3LYP-D4_kJ_per_mol": 132.2}, "rates": [{"celsius": 25, "barrier_by_ωB97M-V_kJ_per_mol": 135.9, "log10_of_the_rate_per_second_with_1_mol_per_L_of_etchant_with_its_parts_together": {"ωB97M-V": -11.0, "PBE0-D3(BJ)": -9.3, "r²SCAN-D4": -4.8, "LC-ωPBE-D3(BJ)": -14.1, "CCSD(T)": -11.9, "ωB97M-V in C-PCM": -12.5}}, {"celsius": 80, "barrier_by_ωB97M-V_kJ_per_mol": 146.5, "log10_of_the_rate_per_second_with_1_mol_per_L_of_etchant_with_its_parts_together": {"ωB97M-V": -8.8, "PBE0-D3(BJ)": -7.4, "r²SCAN-D4": -3.6, "LC-ωPBE-D3(BJ)": -11.4, "CCSD(T)": -9.5, "ωB97M-V in C-PCM": -10.1}}], "rival_saddles": [{"between_the_same_states_as": "saddle 1", "point": "saddle 2", "what": "Between the two ends of its descents, Si2–O5 forms, Si3–O5 forms, Si2–Si3 breaks, O4–O5 breaks, H19 moves from O5 to O9 and H22 moves from O6 to O4.", "unstable_mode_per_cm": "598i", "that_mode_mostly_changes": ["O4–O5", "Si3–O5", "Si2–O5"], "free_energy_at_25_C_kJ_per_mol": {"ωB97M-V": 147.1, "PBE0-D3(BJ)": 124.2, "r²SCAN-D4": 85.2, "LC-ωPBE-D3(BJ)": 170.6, "CCSD(T)": 134.2, "ωB97M-V in C-PCM": 143.5}, "energy_without_thermal_terms_by_ωB97M-V_kJ_per_mol": 96.5, "centre": "Si2", "centre's_charge": 0.24, "centre's_neighbours": [{"atoms": "Si2–Si3", "group": "SiH₃(O), which leaves", "length_ang": 2.467, "bond_order": 0.72, "charge": 0.58}, {"atoms": "Si2–Si1", "group": "SiH₃", "length_ang": 2.351, "bond_order": 0.99, "charge": 0.4, "angle_from_the_leaving_atom": 103}, {"atoms": "Si2–O5", "group": "OH(O)(Si)", "length_ang": 2.599, "bond_order": 0.17, "charge": -0.44, "hydrogen_bonds_accepted": 0, "angle_from_the_leaving_atom": 46}, {"atoms": "Si2–H13", "group": "H", "length_ang": 1.49, "bond_order": 0.95, "charge": -0.11, "angle_from_the_leaving_atom": 99}, {"atoms": "Si2–H14", "group": "H", "length_ang": 1.483, "bond_order": 0.95, "charge": -0.12, "angle_from_the_leaving_atom": 125}], "other_changing_bonds": [{"atoms": "Si3–O5", "length_ang": 1.981, "bond_order": 0.35}, {"atoms": "O4–O5", "length_ang": 1.708, "bond_order": 0.71}, {"atoms": "O4–H22", "length_ang": 1.503, "bond_order": 0.2}, {"atoms": "O5–H19", "length_ang": 1.042, "bond_order": 0.63}, {"atoms": "O6–H22", "length_ang": 1.038, "bond_order": 0.63}, {"atoms": "O9–H19", "length_ang": 1.51, "bond_order": 0.2}]}], "net_reaction": {"about": "That bond's reaction with the neutral reagent, between separate molecules in the continuum with no explicit water, each at 1 mol/L but for water, which is pure. The path's own products may differ from these, as by taking up water. Against eight measured equilibria, ωB97M-V's net reactions are 28 kJ/mol (109%) too favourable for the four in which HF replaces a borate's OH, and 6 (47%) off on average for the rest.", "smiles": "OO + [SiH3][SiH2][SiH3] >> O + [SiH3]O[SiH2][SiH3]", "free_energy_at_25_C_kJ_per_mol": {"ωB97M-V": -490.0, "PBE0-D3(BJ)": -463.2, "r²SCAN-D4": -476.5, "LC-ωPBE-D3(BJ)": -479.0, "CCSD(T)": -498.5, "ωB97M-V in C-PCM": -492.0}, "energy_without_thermal_terms_by_ωB97M-V_kJ_per_mol": -505.6}, "other_saddles_or_held_points": {"about": "These are the structures' own B3LYP-D4 energies, with no thermal terms, above the reactants' complex. None is on the paths above.", "list": [{"between": ["the products' complex", "an intermediate with the bond whole"], "is_a_saddle": true, "energy_kJ_per_mol": 110.9, "changing_bonds_ang": ["Si–Si 2.39", "Si–O 2.71", "Si–O 1.96", "O–O 1.53"]}, {"between": ["the products' complex", "an adduct"], "is_a_saddle": true, "energy_kJ_per_mol": 111.4, "changing_bonds_ang": ["Si–Si 2.40", "Si–O 1.94", "Si–O 2.65", "O–O 1.52"]}]}, "starts_in_the_search": 13161, "doubts": ["Some of these results are doubtful; see the notes after them."], "series": ["Si–SiH₃, with H or SiH₃ on the centre, in which what changes is the number of SiH₃ groups on the centre", "Si(SiH₃)–SiH₃, with H or OH on the centre, in which what changes is the number of OH groups on the centre", "Si(SiH₃)–SiH₃, with H or F on the centre, in which what changes is the number of F groups on the centre", "MH₂ with two M′H₃ groups, one of which leaves, in which what changes is the elements M and M′", "SiH₂(SiH₃)–SiH₃ with each etchant"], "structures_ang": {"the separate cluster": ["Si 0.111 -1.782 0.814", "Si -0.860 0.305 0.353", "Si 0.521 1.559 -1.073", "H 0.327 -2.533 -0.451", "H 1.427 -1.596 1.481", "H -0.759 -2.597 1.703", "H -2.189 0.105 -0.289", "H -1.071 1.049 1.626", "H -0.070 2.893 -1.359", "H 0.709 0.839 -2.360", "H 1.854 1.757 -0.445"], "the reactants' complex": ["Si -0.419 -0.911 -3.193", "Si 0.032 -1.802 -1.068", "Si -1.978 -2.214 0.071", "O 1.450 2.996 -1.058", "O 0.589 2.081 -1.765", "O 2.691 1.136 0.582", "O 0.228 -1.047 3.273", "O -1.305 1.777 0.233", "O 0.511 1.154 1.994", "H 0.829 -0.533 -3.905", "H -1.134 -1.930 -4.008", "H -1.291 0.286 -3.078", "H 0.782 -3.080 -1.214", "H 0.870 -0.866 -0.275", "H -2.777 -0.961 0.162", "H -2.788 -3.234 -0.644", "H -1.725 -2.698 1.456", "H 1.996 2.387 -0.505", "H -0.161 1.965 -1.132", "H 3.512 1.357 1.052", "H 2.856 0.283 0.146", "H 1.381 1.104 1.473", "H -0.373 -1.702 2.881", "H -0.118 -0.890 4.167", "H -2.016 1.131 0.084", "H -1.754 2.607 0.462", "H -0.238 1.345 1.337", "H 0.352 0.260 2.473"], "saddle 1": ["Si 2.502 -1.798 -2.884", "Si 2.187 -1.176 -0.643", "Si 0.257 -2.443 0.059", "O -1.912 -0.336 0.045", "O -0.361 -0.624 -0.086", "O -2.016 0.201 2.643", "O 0.294 1.100 1.679", "O -2.089 1.927 -0.977", "O -0.164 3.330 0.442", "H 3.821 -1.357 -3.415", "H 2.417 -3.276 -3.034", "H 1.440 -1.188 -3.729", "H 2.249 0.310 -0.568", "H 3.325 -1.696 0.171", "H -0.754 -2.884 -0.943", "H 1.143 -3.700 0.037", "H -0.208 -2.544 1.472", "H -1.994 0.626 -0.412", "H -0.490 4.067 0.987", "H -1.989 -0.553 3.256", "H -0.496 0.926 2.265", "H -2.742 0.768 2.952", "H 0.157 2.014 1.249", "H 0.165 0.401 0.922", "H -1.404 2.500 -0.555", "H -1.882 1.917 -1.925", "H -2.054 -0.198 1.036", "H 0.599 3.685 -0.046"], "the products' complex": ["Si 3.073 1.187 -1.232", "Si 0.940 2.170 -1.231", "Si -1.885 0.898 -1.213", "O 0.593 -2.105 0.605", "O -0.240 1.003 -1.432", "O -1.886 -2.347 1.217", "O -1.813 0.016 2.657", "O 0.839 0.093 1.890", "O 0.881 -1.525 -1.885", "H 4.061 2.259 -0.936", "H 3.185 0.127 -0.199", "H 3.385 0.606 -2.564", "H 0.677 2.889 0.043", "H 0.823 3.150 -2.343", "H -2.245 1.466 0.108", "H -2.576 1.653 -2.284", "H -2.243 -0.535 -1.281", "H -2.341 0.754 2.310", "H 0.431 -0.654 -1.918", "H -2.471 -2.257 0.448", "H -1.994 -1.509 1.728", "H -0.405 -2.275 0.785", "H -2.044 -0.041 3.598", "H 0.791 -1.229 1.109", "H -0.071 0.159 2.264", "H 1.438 0.067 2.652", "H 0.706 -1.921 -0.397", "H 0.393 -2.097 -2.499"], "saddle 2": ["Si 0.869 1.641 -3.386", "Si 1.974 1.717 -1.313", "Si 0.102 1.695 0.293", "O 1.354 -0.819 2.082", "O 1.392 0.267 0.765", "O -1.041 -1.663 2.108", "O -2.628 0.267 2.731", "O -1.401 -2.430 -0.372", "O 1.168 -1.591 -0.969", "H 1.843 1.801 -4.499", "H 0.181 0.334 -3.542", "H -0.140 2.728 -3.471", "H 2.508 3.079 -1.033", "H 3.114 0.768 -1.313", "H 0.253 2.236 1.664", "H -0.401 2.906 -0.473", "H -1.019 0.741 0.129", "H -3.431 -0.022 3.195", "H 1.343 -0.500 0.061", "H -1.231 -1.963 1.162", "H -1.687 -0.904 2.340", "H -0.072 -1.290 2.127", "H -2.946 0.744 1.947", "H 1.540 -0.161 2.777", "H -1.650 -3.362 -0.485", "H -2.069 -1.921 -0.861", "H 1.799 -2.316 -0.838", "H 0.275 -1.982 -0.824"]}, "notes_on_the_results": {"doubts": ["By r²SCAN-D4 and CCSD(T), saddle 2 is lower than saddle 1, so their own lowest path would cross that one."]}, "run_times": ["search by a learned potential (OrbMol-v2) plus a model of solvation, 3 runs (28 atoms): 403 to 584 s each on 32 vCPUs (AMD EPYC, Intel Xeon).", "convergence of saddles, with the descents to their ends, by B3LYP-D4 in C-PCM water, in PySCF, 5 runs (28 atoms): 802 to 949 s each on 8 vCPUs (AMD EPYC, Intel Xeon).", "relaxation of the lowest candidates by B3LYP-D4 in C-PCM water, in PySCF, 2 runs (28 atoms): 415 to 428 s each on 8 vCPUs (AMD EPYC).", "vibrations by B3LYP-D4 in C-PCM water, in PySCF, 6 runs (17 to 28 atoms): 222 to 1,459 s each on 16 vCPUs (AMD EPYC, Intel Xeon).", "def2-TZVPD single points in PySCF, in four functionals in SMD water, and in ωB97M-V also in C-PCM and a vacuum, 12 runs (3 to 28 atoms): 18 to 1,626 s each on 4 vCPUs (AMD EPYC).", "search by a learned potential (OrbMol-v2) plus a model of solvation, 4 runs (11 to 17 atoms): 46 to 549 s each on 16 vCPUs (AMD EPYC, Intel Xeon).", "relaxation of the lowest candidates by B3LYP-D4 in C-PCM water, in PySCF, 9 runs (3 to 17 atoms): 17 to 216 s each on 4 vCPUs (AMD EPYC).", "vibrations by B3LYP-D4 in C-PCM water, in PySCF, 4 runs (3 to 12 atoms): 7 to 183 s each on 4 vCPUs (AMD EPYC).", "search by a learned potential (OrbMol-v2) plus a model of solvation, 2 runs (3 to 4 atoms): 10 to 60 s each on 4 vCPUs (AMD EPYC)."]}